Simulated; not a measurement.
{"series": "Al(CH3CH(CH2)CH3)(iPr-amd)* (CH3CH(CH2)CH3 is isobutyl, C4H9) (iPr-amd is N,N'-diisopropylacetamidinate, C8H17N2), on the clean faces of conductors", "what_changes": "the face", "about": "These values are gathered from the members' own records, and the series may have further members that aren't given here. A pair of members is compared in the methods that have both. The methods disagree on it if two put it in opposite orders, each by more than any stated margin, and it's otherwise too close to tell if one is within that margin. Signs are counted likewise. A percentage is null where the mean size is within the margin. Agreement between methods doesn't show that they're right.", "quantities": [{"quantity": "the energy of Al(solid) + 12 CH4(g) + 2 NH3(g) → Al(CH3CH(CH2)CH3)(iPr-amd)* + 14 H2(g), in eV", "methods_and_checks": ["Plane-wave PAW DFT. rev-vdW-DF2 made the structures and vibrations, from starts that learned potentials proposed, and r²SCAN+rVV10, optB88-vdW and RPBE are single points on those structures. optB88-vdW is close kin to rev-vdW-DF2, so their agreement shows little, and RPBE has no dispersion, so it binds large fragments too weakly. A star marks what is adsorbed. Each fragment is alone in its cell on a clean face, where a film that grows is crowded and rough. Energies are electronic, with no zero-point energy unless they say so. Against 9 binding energies of H, O and small molecules on Ru, Rh and Ir, derived from measurements, the mean absolute error was 0.33 eV (29% of the mean size) in rev-vdW-DF2, 0.49 (43%) in r²SCAN+rVV10, 0.33 (29%) in optB88-vdW and 0.29 (25%) in RPBE. In rev-vdW-DF2, all of them were too strong. RPBE's error is mostly that of NH₃ and two alkanes, which it binds too weakly or not at all. In rev-vdW-DF2, 7 differences between them of over 0.2 eV (0.61 on average) were 25% off, and 100% had the right sign. So rev-vdW-DF2 missed our pass mark (0.2 eV and 25%, with differences under 50% off and 85% right in sign). Trends between faces are barely tested. No measured case had a halogen, a precursor or a large ligand, or was on Mo or a compound. In all 26 whole reactions that were checked against tabulated enthalpies (of metal halides, carbonyls and RuO₄), all four methods put the way from the gaseous precursor to the film too far uphill, by a mean 1.6 to 1.9 eV a molecule (47% to 57% of the mean size). Their spread doesn't show this error, and how it's shared among the steps is unknown."], "members": [{"member": "CoAl(110)", "rev-vdW-DF2": 5.99, "r²SCAN+rVV10": 7.01, "optB88-vdW": 5.58, "RPBE": 10.61}, {"member": "NiAl(100)", "rev-vdW-DF2": 5.67, "r²SCAN+rVV10": 6.69, "optB88-vdW": 5.18, "RPBE": 10.46}, {"member": "NiAl(110)", "rev-vdW-DF2": 6.43, "r²SCAN+rVV10": 7.48, "optB88-vdW": 5.99, "RPBE": 10.86}, {"member": "Ni₂Al₃(10-11)", "rev-vdW-DF2": 6.05, "r²SCAN+rVV10": 7.16, "optB88-vdW": 5.59, "RPBE": 10.74}, {"member": "η₂-CuAl(001)", "rev-vdW-DF2": 6.21, "r²SCAN+rVV10": 7.31, "optB88-vdW": 5.69, "RPBE": 11.03}, {"member": "θ-CuAl₂(001)", "rev-vdW-DF2": 6.8, "r²SCAN+rVV10": 8.11, "optB88-vdW": 6.28, "RPBE": 11.44}, {"member": "θ-CuAl₂(101)", "rev-vdW-DF2": 6.68, "r²SCAN+rVV10": 7.62, "optB88-vdW": 6.27, "RPBE": 11.0}], "agreement": {"margin": 0.05, "all methods but RPBE": {"on_each_member's_sign": {"agree": 7, "disagree": 0}, "on_each_pair's_order": {"agree": 19, "disagree": 0, "too_close_to_tell": 2}}, "all methods": {"on_each_member's_sign": {"agree": 7, "disagree": 0}, "on_each_pair's_order": {"agree": 17, "disagree": 1, "too_close_to_tell": 3}}, "r²SCAN+rVV10 against rev-vdW-DF2": {"on_each_member's_sign": {"agree": 7, "disagree": 0}, "on_each_pair's_order": {"agree": 21, "disagree": 0}, "mean_difference": 1.08, "mean_absolute_difference_as_percent_of_the_mean_size": 17.2, "mean_absolute_difference_in_changes_between_members_as_percent_of_their_mean_size": 26.6}, "optB88-vdW against rev-vdW-DF2": {"on_each_member's_sign": {"agree": 7, "disagree": 0}, "on_each_pair's_order": {"agree": 19, "disagree": 0, "too_close_to_tell": 2}, "mean_difference": -0.464, "mean_absolute_difference_as_percent_of_the_mean_size": 7.4, "mean_absolute_difference_in_changes_between_members_as_percent_of_their_mean_size": 11.7}, "RPBE against rev-vdW-DF2": {"on_each_member's_sign": {"agree": 7, "disagree": 0}, "on_each_pair's_order": {"agree": 19, "disagree": 1, "too_close_to_tell": 1}, "mean_difference": 4.62, "mean_absolute_difference_as_percent_of_the_mean_size": 73.7, "mean_absolute_difference_in_changes_between_members_as_percent_of_their_mean_size": 44.5}}}]}